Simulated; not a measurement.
{"formula": "SrAuBi", "space_group": "P6_3/mmc", "property": "electric field gradients and quadrupole couplings", "method": {"name": "r²SCAN+rVV10", "program": "dft", "known_error": "These runs use's own PAW data, which differ from the ground state's."}, "notes": ["Spin–orbit coupling is left out, which can move the gradients at and beside Au and Bi. In our tests it moved some heavy elements' by next to nothing, and Bi's in Bi₂Se₃ by over half."], "caution": "Some of these results are doubtful; see the notes after them.", "values": {"sites": {"Sr": {"Vzz_1e21_V_per_m2": 0.54, "asymmetry": 0.0, "isotope": "87Sr", "quadrupole_coupling_size_MHz": 4.01, "highest_NQR_line_MHz": 0.669}, "Au": {"Vzz_1e21_V_per_m2": 29.2, "asymmetry": 0.0, "isotope": "197Au", "quadrupole_coupling_size_MHz": 386, "highest_NQR_line_MHz": 193}, "Bi": {"Vzz_1e21_V_per_m2": -56.9, "asymmetry": 0.0, "Vzz_axis": "along c", "isotope": "209Bi", "quadrupole_coupling_size_MHz": 580, "highest_NQR_line_MHz": 96.7}}}, "structure": {"cell": {"a": 4.83, "c": 8.7}, "sites": [["Sr", "2a", 0, 0, 0], ["Au", "2c", "1/3", "2/3", 0.25], ["Bi", "2d", "1/3", "2/3", 0.75]], "relaxed_in": "r²SCAN+rVV10", "starting_structure": "a calculated one from the Open Quantum Materials Database"}, "ground_state": {"method": "r²SCAN+rVV10", "program": "dft", "energy_above_hull_meV_per_atom": 0, "magnetic_order": "none"}, "notes_on_the_results": {"notes": ["The gradients are for atoms at rest. Vzz is the tensor's principal value of largest size. A coupling is the size of eQVzz/h, for the isotope's tabulated quadrupole moment Q (Stone, IAEA, INDC(NDS)-0833, 2021, and for Bi arXiv:2503.19488).", "By Löwdin's projections in the DFT code, Bi's p orbital along the axis of Vzz holds 1.46 electrons, and the two across it 1.21 each on average. These counts move charge from anions to cations, so they compare only between sites with like neighbours, and to about 0.03 electron. In our tests such counts followed large changes of a gradient, but not always those of about 10%.", "The gradient at Au is less sure than the known error says. Those of linear gold(I) were 11 to 38% too small, and those of square-planar gold(III) up to 1.9 mm/s off, most of all where the measured one is near zero.", "At Sr and Au, a coarser mesh of k-points may change the gradient by up to a quarter, or by 0.04 × 10²¹ V/m² where it is small.", "The remaining notes are on the crystal's structure and ground state.", "Learned potentials relaxed some other structures of this formula and put them higher, and DFT didn't calculate them, so one may still be lower."]}, "run_times": {"this_property": ["r²SCAN+rVV10 single point with electric field gradients (6 atoms, 2,890 k-points): 73 s on 4 vCPUs (Intel Xeon).", "r²SCAN+rVV10 single point with electric field gradients on a coarser k-mesh as a check (6 atoms, 1,352 k-points): 22 s on 4 vCPUs (Intel Xeon).", "r²SCAN+rVV10 single point (6 atoms, 600 k-points): 15 s on 4 vCPUs (AMD EPYC).", "Together these used 7.3 vCPU-minutes."]}}